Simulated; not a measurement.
{"formula": "RbCuMnSe2", "space_group": "I-4m2", "property": "refractive index and optical absorption", "method": {"name": "r²SCAN by independent particles, moved to HSE06's gap, without excitons, local fields, phonons or spin–orbit coupling", "program": "dft", "known_error": "We have no test on magnets, and in our tests on 54 other crystals with direct gaps over 1.2 eV, it missed the refractive index measured below the gap by 3% on average."}, "notes": ["In a magnet one shift for all transitions is crude, and those within an ion's own shell, which colour many such crystals, are missing.", "The onsets share the error of HSE06's gap. In our tests on 44 magnetic insulators of 3d metals, HSE06 missed the measured gap, mostly an edge of absorption, by 0.7 eV on average, and was usually too wide.", "The remaining notes are on the crystal's structure and ground state.", "r²SCAN can choose the wrong magnetic order, or give one to a crystal that really has none."], "caution": "The crystal's structure or ground state is in some doubt; see the notes after the results.", "structure": {"cell": {"a": 4.102, "c": 14.275}, "sites": [["Rb", "2a", 0, 0, 0], ["Cu", "2c", 0, 0.5, 0.25], ["Mn", "2d", 0, 0.5, 0.75], ["Se", "4e", 0, 0, 0.353]], "relaxed_in": "r²SCAN", "starting_structure": "a calculated one, made by putting other elements into a structure from the Materials Project or the Crystallography Open Database and relaxing it with the learned potential PET-OMat"}, "values": {"refractive_index_at_long_wavelengths": 2.38, "electronic_permittivity": 5.64, "refractive_index_at_589_nm": 2.57, "refractive_index_at_589_nm_by_polarisation": {"across c": 2.65, "along c": 2.43}, "birefringence_at_long_wavelengths": 0.155, "birefringence_at_589_nm": 0.22, "abbe_number": null, "onset_of_direct_absorption_at_1_per_μm_eV": 2.68, "onset_above_band_gap_eV": 0.13, "onset_of_direct_absorption_at_10_per_μm_eV": 3.16, "direct_absorption_at_589_nm_per_μm": 0, "efficiency_of_an_ideal_solar_cell_0.5_μm_thick_by_direct_absorption_percent": 8.7}, "ground_state": {"method": "r²SCAN", "program": "dft", "energy_above_hull_meV_per_atom": 0, "magnetic_order": "antiferromagnetic"}, "notes_on_the_results": {"notes": ["Every transition is moved up by 0.67 eV, which makes the least direct gap 2.63 eV, as in HSE06. The band gap in HSE06 is 2.55 eV, and without phonons nothing is absorbed between the two.", "The transition across r²SCAN's least direct gap is allowed: its Kane energy 2|p|²/m is 2.34 eV, as a mean over polarisations (3.5 across c and 0.00 along c). That is summed over the 2 transitions within about 0.03 eV of the lowest. Another strong transition lies only 0.06 eV higher, and isn't counted.", "The polarisations' onsets lie close together: their spread, from where one reaches 1 per μm to where all do, is 0.05 eV.", "Up to 10 eV, the mean ε₂, smoothed by 0.1 eV, has 5 peaks, of which the lowest in energy and the most prominent are 6.5 at 3.5 eV, 5.5 at 4.2 eV, 7.0 at 6.7 eV and 7.3 at 7.9 eV.", "The mean index rises by 0.2281 from 656 to 486 nm, for an Abbe number of 6.9, which doesn't count, since the crystal absorbs at or near those wavelengths.", "Sunlight (AM1.5G) offers 5.6 mA/cm² above the band gap of 2.55 eV, of which a film 500 nm thick on a mirror, with no reflection at its front, absorbs 4.2 by direct transitions. With only the radiative loss of a perfect absorber with that gap, a film's efficiency would be 8.7%.", "The remaining notes are on the crystal's structure and ground state.", "Without a U, the gap in r²SCAN of a compound with moments on an open d shell can be several times too narrow."]}, "run_times": {"this_property": ["HSE06 single point with band energies (10 atoms, 36 k-points, bands at 3 k-points, spin-polarised): 80 s on 16 vCPUs (Intel Xeon).", "r²SCAN single point with independent-particle optics (10 atoms, 160 k-points, 80-point k-mesh for the optics, 130 bands, k·p interpolation between the k-points, spin-polarised): 4.6 min on 4 vCPUs (Intel Xeon).", "r²SCAN single point with independent-particle optics (10 atoms, 160 k-points, 1 k-point for the optics, 28 empty bands, spin-polarised): 3.9 min on 4 vCPUs (Intel Xeon).", "Together these used 55 vCPU-minutes."]}}